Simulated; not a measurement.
{"formula": "Sr2SnO2Se2", "space_group": "C2/m", "property": "Bader charges", "method": {"name": "r²SCAN, with Bader's analysis of the density", "program": "our DFT code", "known_error": "In our tests on over 100 crystals, our DFT code's and VASP's mean charges of an element differed by 0.01 e in the median, and by about 0.3 e at most, in perchlorates, where our DFT code's match a calculation with all the electrons."}, "notes": ["A Bader charge is not an oxidation state: in a salt it's usually smaller, and in an alloy it also counts how the atoms share the space.", "Our own script averages the atoms' charges, and gives any maximum of the density on a bond between two like atoms of a non-metal or metalloid to those atoms.", "The values leave out spin–orbit coupling.", "The remaining notes are on the crystal's structure and ground state.", "The gap in r²SCAN is typically 20 to 30% too narrow, by our tests."], "values": {"mean_charges_e": {"Sr": 1.58, "Sn": 1.93, "O": -1.35, "Se": -1.19}, "mean_basin_volumes_Å3": {"Sr": 18.4, "Sn": 13.9, "O": 15.1, "Se": 35.0}}, "structure": {"cell": {"a": 12.192, "b": 3.949, "c": 7.311, "beta": 121.05}, "sites": [["Sr", "4i", 0.1924, 0, 0.7427], ["Sn", "2a", 0, 0, 0], ["O", "4i", 0.1818, 0, 0.0746], ["Se", "4i", 0.4458, 0, 0.6969]], "relaxed_in": "r²SCAN", "starting_structure": "a calculated one from the Alexandria database"}, "ground_state": {"method": "r²SCAN", "program": "our DFT code", "energy_above_hull_meV_per_atom": 62, "magnetic_order": "none"}, "run_times": {"this_property": ["Our DFT code, r²SCAN single point with Bader charges (7 atoms, 288 k-points): 14 s on 4 vCPUs (AMD EPYC)."]}}